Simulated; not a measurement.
{"formula": "Sc2CuSn6", "space_group": "Cmmm", "property": "relaxed structure and formation energy", "method": {"name": "r²SCAN", "program": "dft", "known_error": "On alloys and other crystals with few anions or none in our tests, it missed measured formation enthalpies by 0.05 eV per atom and volumes by 1.5% on average. Its competing phases and elements may have used any of our builds. Put on one zero, their energies agreed within 0.13 meV per atom in nine of ten, but about one magnetic run in fifty ended in another state."}, "notes": ["A learned potential took the relaxation's first steps, and DFT finished it. No distortion of lower symmetry was looked for, except any that an order of spins or orbitals brings, so the crystal may be unstable against one.", "The values with spin–orbit coupling rest on a further run, with no atom moved. All the others leave it out.", "The hull is built from a list of measured and predicted phases of these elements, in the same method. Most of those were relaxed by a learned potential and then loosely by DFT, which in a few left the potential's cell as it was.", "In our tests the cohesive energies of 22 transition metals missed by 0.4 eV per atom on average, and a compound carries its elements' errors in proportion.", "The states at the Fermi level are averaged over about 0.1 eV.", "A label such as Sn1 counts that element's sites, in the structure's order.", "The formation energy is relative to hcp Sc (ferromagnetic in r²SCAN, unlike the real metal; the moments lower that metal by about 40 meV per Sc atom), fcc Cu and grey Sn.", "Our list of phases has no other structure of this formula, so none was compared.", "r²SCAN puts grey tin, the reference for Sn, about 0.1 eV per atom too far below white tin, the metal (against the real difference in Mehl et al., arXiv:2010.07168). So a metal's formation energy can be about 0.1 eV too high for each Sn atom, as our fit to measured intermetallics also finds, with a wide scatter. That changes its energy above the hull only where elemental Sn is a competing phase."], "values": {"formation_energy_eV_per_atom": -0.285, "energy_above_hull_meV_per_atom": 76, "cohesive_energy_eV_per_atom": 3.79, "band_gap_eV": 0.0, "states_at_fermi_level_per_eV_per_atom": 0.32, "unenhanced_sommerfeld_coefficient_mJ_per_K2_per_mol_of_atoms": 0.75, "density_g_per_cm3": 6.95, "volume_Å3_per_atom": 22.97, "magnetic_order": "none", "formation_energy_with_spin_orbit_eV_per_atom": -0.283, "band_gap_with_spin_orbit_eV": 0.0, "states_at_fermi_level_with_spin_orbit_per_eV_per_atom": 0.32, "dimensions_of_bonding": 3, "is_polar": false, "nearest_neighbours_Å": {"Cu–Sn": 2.72, "Sn–Sn": 2.94, "Sc–Sn": 3.13}, "neighbours": {"Sc": "10 Sn (4 at 3.13, 4 at 3.14 and 2 at 3.35 Å) and 2 Sc at 3.79 Å", "Cu": "8 Sn at 2.72 Å [cube]", "Sn1": "2 Cu at 2.72 Å (106° apart), 7 Sn (4 at 3.08, 1 at 3.26 and 2 at 3.58 Å) and 2 Sc at 3.14 Å", "Sn2": "2 Cu at 2.72 Å (106° apart), 7 Sn (4 at 3.08, 1 at 3.28 and 2 at 3.56 Å) and 2 Sc at 3.14 Å", "Sn3": "6 Sn (2 at 2.94, 2 at 3.56 and 2 at 3.58 Å) and 6 Sc (4 at 3.13 and 2 at 3.35 Å) [distorted cuboctahedron]"}, "lowest_mixture_of_other_formulas": [{"formula": "ScSn2", "space_group": "I4_1/amd", "share_of_atoms": 0.333, "formation_energy_eV_per_atom": -0.473, "structure_is_from": "the Materials Project"}, {"formula": "ScCuSn", "space_group": "F-43m", "share_of_atoms": 0.333, "formation_energy_eV_per_atom": -0.607, "structure_is_by_analogy": true}, {"formula": "Sn", "share_of_atoms": 0.333}], "energy_above_that_mixture_meV_per_atom": 76}, "structure": {"cell": {"a": 4.344, "b": 21.817, "c": 4.362}, "sites": [["Sc", "4i", 0, 0.1789, 0], ["Cu", "2c", 0.5, 0, 0.5], ["Sn", "4i", 0, 0.4253, 0], ["Sn", "4j", 0, 0.0752, 0.5], ["Sn", "4j", 0, 0.2954, 0.5]], "relaxed_in": "r²SCAN", "before_relaxation": {"source": "a calculated one, made by putting other elements into a structure from the Materials Project or the Crystallography Open Database and relaxing it with the learned potential PET-OMat", "space_group": "Cmmm", "cell": {"a": 4.395, "b": 21.76, "c": 4.419}, "sites": [["Sc", "4i", 0, 0.1809, 0], ["Cu", "2c", 0.5, 0, 0.5], ["Sn", "4i", 0, 0.4238, 0], ["Sn", "4j", 0, 0.0774, 0.5], ["Sn", "4j", 0, 0.2966, 0.5]]}}, "notes_on_the_results": {"notes": ["No lower state came from starting with parallel or opposed spins."]}, "run_times": {"relaxation_and_ground_state": ["r²SCAN single point, 7 runs (9 atoms): from 7 s (160 k-points, light settings) to 29 s (160 k-points, spin-polarised, light settings) on 4 vCPUs (AMD EPYC), summing to 1.8 min.", "r²SCAN single point, 4 runs (18 atoms, 80 k-points, spin-polarised, light settings): 14 to 25 s each on 16 vCPUs (AMD EPYC), summing to 70 s.", "r²SCAN relaxation (9 atoms, 243 k-points, 5 steps): 15 s on 16 vCPUs (AMD EPYC).", "r²SCAN single point with band energies (9 atoms, 243 k-points, bands at 214 k-points): 10 s on 16 vCPUs (AMD EPYC).", "r²SCAN single point with density of states (9 atoms, 100 k-points, 800-point k-mesh for the density of states): 11 s on 16 vCPUs (AMD EPYC).", "r²SCAN+SOC single point with density of states (9 atoms, 100 k-points, 800-point k-mesh for the density of states): 26 s on 16 vCPUs (AMD EPYC).", "Together these used 43 vCPU-minutes."]}}